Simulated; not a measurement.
{"formula": "Sr2HfRuO6", "space_group": "Fm-3m", "property": "magnetocrystalline anisotropy and orbital moments", "method": {"name": "r²SCAN with spin–orbit coupling, by second variation with a local stand-in for r²SCAN's exchange–correlation kernel in the spins' response", "program": "dft", "known_error": "On 20 ferromagnetic metals in our tests, given their measured structures and orders, it had the measured easy direction for 15 and the anisotropy constant within a factor of two for 10, but another order can reverse its sign."}, "notes": ["These values belong to the calculated collinear order, which may well not be the real one, and another order would have others.", "The finest k-mesh has 343 points, with 81 empty bands and a smearing of 0.1 eV.", "By its cubic symmetry the crystal has no anisotropy of second order.", "The remaining notes are on the crystal's structure and ground state.", "Without a U, r²SCAN can turn an insulating oxide or halide with moments into a metal.", "The magnetic orders were compared without spin–orbit coupling, which is strong on Ru, and can change which is lowest.", "r²SCAN can give a metal moments that are too large, or that the real one lacks, and can choose the wrong order."], "caution": "The crystal's structure or ground state is in some doubt; see the notes after the results.", "values": {"anisotropy_constant_MJ_per_m3": null}, "structure": {"cell": {"a": 8.035}, "sites": [["Sr", "8c", 0.25, 0.25, 0.25], ["Hf", "4a", 0, 0, 0], ["Ru", "4b", 0.5, 0.5, 0.5], ["O", "24e", 0.2546, 0, 0]], "relaxed_in": "r²SCAN", "starting_structure": "a calculated one from the Alexandria database"}, "ground_state": {"method": "r²SCAN", "program": "dft", "energy_above_hull_meV_per_atom": 16, "magnetic_order": "ferromagnetic"}, "notes_on_the_results": {"notes": ["None of the figures below is given as a value, since it is an oxide or a halide that comes out as a metal, which is often false and then spoils the anisotropy.", "Spin–orbit coupling is added to the collinear state by second variation. In r²SCAN the spin moments within atomic spheres are Ru 1.12, O 0.08 μB. The net spin moment gives μ₀M = 0.18 T.", "Orbital moments within atomic spheres, in second variation, with the spins along a, and positive where parallel to the atom's spin: Hf −0.004; Ru 0.068; O 0.004 μB.", "The remaining notes are on the crystal's structure and ground state.", "The Ru ions lie on a symmetry axis and, by a rough count from the net moment, may have their d level partly filled. Uniform strains that split it led to no clearly lower state, but no run started from a Jahn–Teller distortion that alternates from ion to ion. So r²SCAN could have missed a gap that needs such a distortion, or an order of the orbitals or charges."]}, "run_times": {"this_property": ["r²SCAN single point with force-theorem magnetic anisotropy (10 atoms, 7×7×7 k-mesh, spin-polarised): 43 s on 4 vCPUs (AMD EPYC)."]}}